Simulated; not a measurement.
{"formula": "Cu3Ag", "space_group": "C2/m", "property": "relaxed structure and formation energy", "method": {"name": "r²SCAN", "program": "dft", "known_error": "On alloys and other crystals with few anions or none in our tests, it missed measured formation enthalpies by 0.05 eV per atom and volumes by 1.5% on average. Its competing phases and elements may have used any of our builds. Put on one zero, their energies agreed within 0.13 meV per atom in nine of ten, but about one magnetic run in fifty ended in another state."}, "notes": ["A learned potential took the relaxation's first steps, and DFT finished it. No distortion of lower symmetry was looked for, except any that an order of spins or orbitals brings, so the crystal may be unstable against one.", "The hull is built from a list of measured and predicted phases of these elements, in the same method. Most of those were relaxed by a learned potential and then loosely by DFT, which in a few left the potential's cell as it was.", "In our tests the cohesive energies of 22 transition metals missed by 0.4 eV per atom on average, and a compound carries its elements' errors in proportion.", "The states at the Fermi level are averaged over about 0.1 eV.", "A label such as Cu1 counts that element's sites, in the structure's order.", "The formation energy is relative to fcc Cu and fcc Ag."], "structure": {"cell": {"a": 17.12, "b": 2.682, "c": 4.534, "beta": 93.01}, "sites": [["Cu", "2a", 0, 0, 0], ["Cu", "2d", 0, 0.5, 0.5], ["Cu", "4i", 0.1214, 0, 0.3649], ["Cu", "4i", 0.2559, 0, 0.7347], ["Ag", "4i", 0.3723, 0, 0.1367]], "relaxed_in": "r²SCAN", "before_relaxation": {"source": "a calculated one from the Open Quantum Materials Database", "space_group": "C2/m", "cell": {"a": 17.302, "b": 2.682, "c": 4.635, "beta": 94.5}, "sites": [["Cu", "2a", 0, 0, 0], ["Cu", "2d", 0, 0.5, 0.5], ["Cu", "4i", 0.1232, 0, 0.3743], ["Cu", "4i", 0.2539, 0, 0.7341], ["Ag", "4i", 0.3729, 0, 0.1269]]}}, "values": {"formation_energy_eV_per_atom": 0.109, "energy_above_hull_meV_per_atom": 109, "cohesive_energy_eV_per_atom": 3.53, "band_gap_eV": 0.0, "states_at_fermi_level_per_eV_per_atom": 0.28, "unenhanced_sommerfeld_coefficient_mJ_per_K2_per_mol_of_atoms": 0.67, "density_g_per_cm3": 9.54, "volume_Å3_per_atom": 12.99, "magnetic_order": "none", "dimensions_of_bonding": 3, "is_polar": false, "nearest_neighbours_Å": {"Cu–Cu": 2.51, "Cu–Ag": 2.62}, "neighbours": {"Cu1": "8 Cu (2 at 2.59, 4 at 2.63 and 2 at 2.68 Å) and 4 Ag at 2.67 Å [cuboctahedron]", "Cu2": "10 Cu (4 at 2.57, 4 at 2.63 and 2 at 2.68 Å) and 2 Ag at 2.67 Å [cuboctahedron]", "Cu3": "8 Cu at 2.55 to 2.78 Å and 4 Ag (2 at 2.62 and 2 at 2.65 Å) [cuboctahedron]", "Cu4": "9 Cu at 2.51 to 2.78 Å and 3 Ag (1 at 2.63 and 2 at 2.66 Å) [cuboctahedron]", "Ag": "10 Cu at 2.62 to 2.67 Å and 2 Ag at 2.68 Å [cuboctahedron]"}, "lowest_mixture_of_other_formulas": [{"formula": "Cu", "share_of_atoms": 0.75}, {"formula": "Ag", "share_of_atoms": 0.25}], "energy_above_that_mixture_meV_per_atom": 109}, "notes_on_the_results": {"notes": ["Another structure of this formula, one from OQMD in space group P4/nmm, lies 51 meV per atom below the crystal. That structure has a formation energy of 0.058 eV per atom and 12.9 Å³ per atom, and is listed with 8 atoms in its primitive cell. On its own mesh of k-points, that structure's gap is zero in r²SCAN.", "No lower state came from starting with parallel spins."]}, "run_times": {"relaxation_and_ground_state": ["The learned potential PET-MAD, first guess at the structure, which DFT may not use (8 atoms): 10 s on 4 vCPUs (AMD EPYC).", "r²SCAN single point, 4 runs (8 atoms): from 13 s (80 k-points, spin-polarised) to 56 s (320 k-points, spin-polarised, light settings) on 4 vCPUs (Intel Xeon), summing to 2.1 min.", "r²SCAN single point (8 atoms, 960 k-points): 20 s on 16 vCPUs (Intel Xeon).", "r²SCAN relaxation, 2 runs (8 atoms): 25 s (960 k-points, 6 steps) and 39 s (360 k-points, 5 steps) on 16 vCPUs (Intel Xeon).", "r²SCAN single point with band energies (8 atoms, 450 k-points, bands at 540 k-points): 13 s on 16 vCPUs (Intel Xeon).", "Together these used 35 vCPU-minutes."]}}